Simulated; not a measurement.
{"formula": "Mg2ZrRh", "space_group": "P4mm", "property": "Bader charges", "method": {"name": "r²SCAN, with Bader's analysis of the density", "program": "our DFT code", "known_error": "In our tests on over 100 crystals, our DFT code's and VASP's mean charges of an element differed by 0.01 e in the median, and by about 0.3 e at most, in perchlorates, where our DFT code's match a calculation with all the electrons."}, "notes": ["Sites are numbered by element in the order of the structure's list, and are given only where an element's atoms differ by 0.05 e or more.", "A Bader charge is not an oxidation state: in a salt it's usually smaller, and in an alloy it also counts how the atoms share the space.", "Our own script averages the atoms' charges, and gives any maximum of the density on a bond between two like atoms of a non-metal or metalloid to those atoms.", "Electrons between the atoms, as in an electride, count as an atom's unless the density has a maximum there."], "structure": {"cell": {"a": 3.252, "c": 7.391}, "sites": [["Mg", "1a", 0, 0, 0], ["Mg", "1b", 0.5, 0.5, 0.2795], ["Zr", "1a", 0, 0, 0.5825], ["Rh", "1b", 0.5, 0.5, 0.7794]], "relaxed_in": "r²SCAN", "starting_structure": "a calculated one from the Alexandria database"}, "values": {"mean_charges_e": {"Mg": 1.04, "Zr": 0.35, "Rh": -2.44}, "charges_of_unlike_sites_e": {"Mg1": 1.38, "Mg2": 0.71}, "mean_basin_volumes_Å3": {"Mg": 11.2, "Zr": 24.5, "Rh": 31.2}}, "ground_state": {"method": "r²SCAN", "program": "our DFT code", "energy_above_hull_meV_per_atom": 57, "magnetic_order": "none"}, "run_times": {"this_property": ["Our DFT code, r²SCAN single point with Bader charges (4 atoms, 2,700 k-points): 27 s on 4 vCPUs (AMD EPYC)."]}}